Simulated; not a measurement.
{"series": "The residual resistivity of NiSi (MnP type) with Ir on sites of Ni", "what_changes": "their number", "about": "These values are gathered from the members' own records, and the series may have further members that aren't given here. A pair of members is compared in the methods that have both. The methods disagree on it if two put it in opposite orders, each by more than any stated margin, and it's otherwise too close to tell if one is within that margin. Signs are counted likewise. A percentage is null where the mean size is within the margin. Agreement between methods doesn't show that they're right.", "quantities": [{"quantity": "the residual resistivity, in µΩ·cm", "methods_and_checks": ["The Kubo–Greenwood formula on plane-wave DFT in VASP, with our own extrapolation from an added scattering rate η to none, in three random supercells of about 200 sites, with their atoms at rest after relaxations by a learned potential and then PBEsol. The cells' scatter leaves a value unsure by several per cent or more, in all the methods alike, so close members' order is unsure. We didn't calculate whether a crystal would hold so much disorder. We compared about 680 of our results with about 3 defects for each 100 sites, in PBEsol, with the dilute limit by another method and program, which they needn't match exactly. In hosts with ample carriers, about 530 defects with no spin gave a median of 0.99 times that limit, with four fifths between 0.78 and 1.22 times, and all between 0.3 and 2.5. Another 70 weak scatterers, whose limit is under 5 µΩ·cm, gave 0.8 to 2.3 times, and 34 that were run with spin 0.2 to 1.9. In semimetals and other hosts with few carriers, 46 gave 0.1 to 3.3 times. That leaves out the cases that we call unresolved and ten whose guests lay in another place, and no larger amount was compared. The functionals share these errors, so their spread is no bound on them. This method narrowly passed its lab check on crystals. r²SCAN (or PBEsol, for three with moments) was off by a factor of 1.32 on average, where our limit for passing is 1.35, against the measured residual resistivities of 21 crystals with 2 to 26% of vacancies or solutes. It gave 0.6 to 1.3 times the measured value, but 3.5 times for one nitride whose perfect crystal is unstable. It put in the right order all ten pairs that differ only in amount, and whose measured values differ by over 20%. None had interstitials or exchanged atoms, and none was of NiAl, TiN, Ru, Mo, Rh or Ir."], "members": [{"member": "3.1 for each 100 of all its sites, which is 6% of its Ni sites", "note": "In r²SCAN, PBEsol and LDA the cells differ so much that the value is over 15% unsure.", "r²SCAN": 16.6, "PBEsol": 16.4, "LDA": 16.4}, {"member": "12.0 for each 100 of all its sites, which is 24% of its Ni sites", "note": "In r²SCAN, PBEsol and LDA the cells differ so much that the value is over 15% unsure.", "r²SCAN": 80.6, "PBEsol": 77.8, "LDA": 77.2}], "agreement": {"margin": 2.0, "all methods": {"on_each_member's_sign": {"agree": 2, "disagree": 0}, "on_each_pair's_order": {"agree": 1, "disagree": 0}}, "PBEsol against r²SCAN": {"on_each_member's_sign": {"agree": 2, "disagree": 0}, "on_each_pair's_order": {"agree": 1, "disagree": 0}, "mean_difference": -1.5, "mean_absolute_difference_as_percent_of_the_mean_size": 3.1, "mean_absolute_difference_in_changes_between_members_as_percent_of_their_mean_size": 4.1}, "LDA against r²SCAN": {"on_each_member's_sign": {"agree": 2, "disagree": 0}, "on_each_pair's_order": {"agree": 1, "disagree": 0}, "mean_difference": -1.8, "mean_absolute_difference_as_percent_of_the_mean_size": 3.7, "mean_absolute_difference_in_changes_between_members_as_percent_of_their_mean_size": 5.0}}}]}